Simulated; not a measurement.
{"formula": "CaHfF6", "space_group": "Fm-3m", "property": "Bader charges", "method": {"name": "r²SCAN, with Bader's analysis of the density", "program": "our DFT code", "known_error": "In our tests on over 100 crystals, our DFT code's and VASP's mean charges of an element differed by 0.01 e in the median, and by about 0.3 e at most, in perchlorates, where our DFT code's match a calculation with all the electrons."}, "notes": ["A Bader charge is not an oxidation state: in a salt it's usually smaller, and in an alloy it also counts how the atoms share the space.", "Our own script averages the atoms' charges, and gives any maximum of the density on a bond between two like atoms of a non-metal or metalloid to those atoms.", "The values leave out spin–orbit coupling.", "The remaining notes are on the crystal's structure and ground state.", "The gap of a halide in r²SCAN is typically 25 to 35% too narrow, by our tests."], "values": {"mean_charges_e": {"Ca": 1.73, "Hf": 2.94, "F": -0.78}, "mean_basin_volumes_Å3": {"Ca": 12.0, "Hf": 9.8, "F": 17.8}}, "structure": {"cell": {"a": 8.506}, "sites": [["Ca", "4a", 0, 0, 0], ["Hf", "4b", 0.5, 0.5, 0.5], ["F", "24e", 0.2646, 0, 0]], "relaxed_in": "r²SCAN", "starting_structure": "a calculated one, made by putting other elements into a structure from the Materials Project or the Crystallography Open Database and relaxing it with the learned potential PET-OMat"}, "ground_state": {"method": "r²SCAN", "program": "our DFT code", "energy_above_hull_meV_per_atom": 26, "magnetic_order": "none"}, "notes_on_the_results": {"notes": ["The basins leave out 17% of the cell, where the density is under 0.001 electrons per bohr³.", "The remaining notes are on the crystal's structure and ground state.", "Another structure of this formula, one from our own calculations in space group P4_2/m, lies 20 meV per atom below the crystal."]}, "run_times": {"this_property": ["Our DFT code, r²SCAN single point with Bader charges (8 atoms, 6×6×6 k-mesh): 5 s on 4 vCPUs (AMD EPYC)."]}}